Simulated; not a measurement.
{"formula": "AgCrHfS4", "space_group": "Imma", "property": "electric field gradients and quadrupole couplings", "method": {"name": "r²SCAN", "program": "dft", "known_error": "In our tests on 74 crystals, none a known magnet or with a U, 83 quadrupole couplings lay typically 10% from the measured ones, but small ones can be far off, and in four salts with nearly degenerate d orbitals Fe's Mössbauer splittings were mostly 1.6 to 3 times too large."}, "notes": ["The gradients are for atoms at rest. Vzz is the tensor's principal value of largest size. A coupling is the size of eQVzz/h, for the isotope's tabulated quadrupole moment Q (Stone, IAEA, INDC(NDS)-0833, 2021). A site's number counts its element's sites in the structure's order.", "Spin–orbit coupling is left out, which can move the gradients at and beside Hf. In our tests it moved some heavy elements' by next to nothing, and Bi's in Bi₂Se₃ by over half.", "The gradients are those of the magnetic state, whose order, uneven filling of the orbitals or slight distortion can give a site a gradient or an asymmetry that the structure's symmetry forbids. Where it makes a site's atoms differ, the largest is given. An NQR line leaves out the hyperfine field of that order, which would split it.", "The remaining notes are on the crystal's structure and ground state.", "r²SCAN can choose the wrong magnetic order, or give one to a crystal that really has none."], "caution": "The crystal's structure or ground state is in some doubt; see the notes after the results.", "structure": {"cell": {"a": 7.363, "b": 7.47, "c": 10.381}, "sites": [["Ag", "4e", 0, 0.25, 0.6371], ["Cr", "4c", 0.25, 0.25, 0.25], ["Hf", "4a", 0, 0, 0], ["S", "8h", 0, 0.0348, 0.2436], ["S", "8i", 0.2352, 0.25, 0.0132]], "relaxed_in": "r²SCAN", "starting_structure": "a calculated one from the Materials Project"}, "values": {"sites": {"Ag": {"Vzz_1e21_V_per_m2": -4.09, "asymmetry": 0.73}, "Cr": {"Vzz_1e21_V_per_m2": -1.06, "asymmetry": 0.59, "isotope": "53Cr", "quadrupole_coupling_size_MHz": 3.84, "highest_NQR_line_MHz": 2.03}, "Hf": {"Vzz_1e21_V_per_m2": -10.0, "asymmetry": 0.37, "isotope": "177Hf", "quadrupole_coupling_size_MHz": 817, "highest_NQR_line_MHz": 173}, "S1": {"Vzz_1e21_V_per_m2": -4.63, "asymmetry": 0.09, "Vzz_axis": "towards a neighbouring Hf", "isotope": "33S", "quadrupole_coupling_size_MHz": 7.77, "highest_NQR_line_MHz": 3.89}, "S2": {"Vzz_1e21_V_per_m2": 3.6, "asymmetry": 0.31, "Vzz_axis": "along c (towards a neighbouring Cr)", "isotope": "33S", "quadrupole_coupling_size_MHz": 6.03, "highest_NQR_line_MHz": 3.06}}}, "ground_state": {"method": "r²SCAN", "program": "dft", "energy_above_hull_meV_per_atom": 3, "magnetic_order": "antiferromagnetic"}, "notes_on_the_results": {"notes": ["By Löwdin's projections, S1's p orbital along the axis of Vzz holds 1.65 electrons, and the two across it 1.57 each on average; S2's p orbital along the axis of Vzz holds 1.55 electrons, and the two across it 1.60 each on average. These counts move charge from anions to cations, so they compare only between sites with like neighbours, and to about 0.03 electron. In our tests an imbalance of under 0.2 electron followed the gradient poorly.", "The remaining notes are on the crystal's structure and ground state.", "Learned potentials relaxed some other structures of this formula and put them higher, and DFT didn't calculate them, so one may still be lower.", "Without a U, the gap in r²SCAN of a compound with moments on an open d shell can be several times too narrow."]}, "run_times": {"this_property": ["r²SCAN single point with electric field gradients (28 atoms, 64 k-points, spin-polarised): 38 s on 16 vCPUs (AMD EPYC).", "r²SCAN single point (28 atoms, 64 k-points, spin-polarised): 44 s on 16 vCPUs (AMD EPYC).", "Together these used 22 vCPU-minutes."]}}